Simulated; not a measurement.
{"formula": "TlS", "space_group": "I4/mcm", "property": "the band gap in LAK, TASK, mTASK or HLE17, semilocal stand-ins for a hybrid", "method": {"name": "a meta-GGA made for gaps, starting from the crystal as relaxed in r²SCAN+rVV10", "program": "VASP 6.6.1", "settings": {"functional": "HLE17"}, "run_in": "HLE17", "in_general": "Each meta-GGA is self-consistent on the ground state's structure and magnetic order, without spin–orbit coupling. Against measured gaps, our mean signed errors for s–p semiconductors and for insulators over 4.5 eV were: TASK +0.1 and −0.5 eV, mTASK +0.4 and +0.5, LAK −0.2 and −2.4, HLE17 −0.3 and −1.7, and r²SCAN −0.6 and −2.5. All were low for oxides with empty d shells, and TASK averaged −0.7 in oxides and fluorides. VASP gives the levels, and our own scripts find the band edges. Any check in GPAW calls Libxc through a wrapper of our own for LAK and HLE17, and makes some of its PAW files afresh.", "caveats": ["HLE17's authors scaled its exchange and correlation empirically, partly to match semiconductors' measured band gaps, and this crystal may have been among those used."]}, "values": {"band_gap_in_HLE17_in_eV": 0.88, "excess_of_the_least_direct_gap_over_the_band_gap_in_HLE17_in_eV": 0.63}, "structure": {"cell": {"a": 7.761, "c": 6.855}, "sites": [["Tl", "4a", 0, 0, 0.25], ["Tl", "4b", 0, 0.5, 0.25], ["S", "8h", 0.1745, 0.6745, 0]], "relaxed_in": "r²SCAN+rVV10", "starting_structure": "a measured one from the Crystallography Open Database"}, "notes_on_the_results": {"notes": ["Band gap in HLE17, by VASP, on the structure that r²SCAN+rVV10 gave: 0.88 eV, indirect, from the zone-boundary point k = (1, 0, 0) to a point near k = (0.5, 0.5, 0.25). The least direct gap is 1.51 eV, at a point near k = (0, 0, 0.83). Here k is in the reciprocal axes of the conventional cell.", "Band gap in r²SCAN+rVV10 itself, by our DFT code in the ground state: 0.60 eV, indirect, from the zone-boundary point k = (1, 0, 0) to a point near k = (0.5, 0.5, 0.26)."]}, "run_times": {"this_calculation": ["VASP, HLE17 ground state and band-edge search (8 atoms, 5×5×5 k-mesh): 2.5 min on 16 vCPUs (Intel Xeon)."]}}